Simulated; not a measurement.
{"formula": "SrBiO2F", "space_group": "P2_1/m", "property": "spin–orbit splittings at the band edges", "method": {"name": "r²SCAN with spin–orbit coupling", "program": "dft", "known_error": "In our tests on 11 semiconductors with no atom heavier than tellurium, r²SCAN's split-off energies were typically 5% under the measured ones (in Carrier and Wei, arXiv:cond-mat/0403409), while its gaps are usually too narrow, and its spin splittings have had only one test against measurement (Sakano et al., arXiv:1205.3005)."}, "notes": ["The bands, and so the gap, were made self-consistent with spin–orbit coupling, with no atom moved.", "The crystal has an inversion, which with time reversal keeps every level twofold, so no band's spins are split.", "Coordinates of k are in the reciprocal axes of the conventional cell.", "The remaining notes are on the crystal's structure and ground state.", "With spin–orbit coupling a gap in r²SCAN is usually too narrow, so it needn't be nearer the real one than the gap without."], "structure": {"cell": {"a": 6.468, "b": 4.128, "c": 8.059, "beta": 118.51}, "sites": [["Sr", "2e", 0.2168, 0.25, 0.4605], ["Bi", "2e", 0.203, 0.25, 0.9613], ["O", "2e", 0.0338, 0.25, 0.672], ["O", "2e", 0.9486, 0.25, 0.0691], ["F", "2e", 0.5304, 0.25, 0.3745]], "relaxed_in": "r²SCAN", "starting_structure": "a calculated one from the Open Quantum Materials Database"}, "values": {"r²SCAN_gap_without_the_coupling_eV": 3.16, "r²SCAN_gap_with_the_coupling_eV": 3.01, "valence_top_at": "zone-boundary point k = (0, 0, 0.5)", "conduction_bottom_at": "near k = (0.5, 0.38, −0.46)", "valence_spin_splitting_meV": 0, "valence_spin_splitting_coefficient_α_eV_Å": 0, "conduction_spin_splitting_meV": 0, "conduction_spin_splitting_coefficient_α_eV_Å": 0}, "ground_state": {"method": "r²SCAN", "program": "dft", "energy_above_hull_meV_per_atom": 43, "magnetic_order": "none"}, "notes_on_the_results": {"notes": ["Without the coupling, neither edge is a threefold level that lies clear of the other bands, so no split-off energy is given.", "The remaining notes are on the crystal's structure and ground state.", "Without spin–orbit coupling, a wide gap in r²SCAN of an oxide of Bi is typically within about 10% of the measured edge of absorption."]}, "run_times": {"this_property": ["r²SCAN+SOC single point with band energies (10 atoms, 48 k-points, with a search for the band edges over many further k-points): 11 s on 16 vCPUs (AMD EPYC)."]}}